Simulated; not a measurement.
{"formula": "SrCaPb2Cl8", "space_group": "P2/m", "property": "spin–orbit splittings at the band edges", "method": {"name": "r²SCAN with spin–orbit coupling", "program": "dft", "known_error": "In our tests on 11 semiconductors with no atom heavier than tellurium, r²SCAN's split-off energies were typically 5% under the measured ones (in Carrier and Wei, arXiv:cond-mat/0403409), while its gaps are usually too narrow, and its spin splittings have had only one test against measurement (Sakano et al., arXiv:1205.3005)."}, "notes": ["The bands, and so the gap, were made self-consistent with spin–orbit coupling, with no atom moved.", "The crystal has an inversion, which with time reversal keeps every level twofold, so no band's spins are split.", "The ground state's gap with the coupling is from another run, whose band edges were sought in another way.", "Coordinates of k are in the reciprocal axes of the conventional cell.", "The remaining notes are on the crystal's structure and ground state.", "Without spin–orbit coupling, the gap in r²SCAN+rVV10 of a halide of Tl or Pb is typically about 10% too narrow.", "With spin–orbit coupling a gap in r²SCAN+rVV10 is usually too narrow, so it needn't be nearer the real one than the gap without."], "caution": "Some of these results are doubtful; see the notes after them.", "values": {"r²SCAN_gap_without_the_coupling_eV": 3.96, "r²SCAN_gap_with_the_coupling_eV": 3.34, "valence_top_at": "zone-boundary point k = (0.5, 0, 0)", "conduction_bottom_at": "zone-boundary point k = (0.5, 0, 0)", "valence_spin_splitting_meV": 0, "valence_spin_splitting_coefficient_α_eV_Å": 0, "conduction_spin_splitting_meV": 0, "conduction_spin_splitting_coefficient_α_eV_Å": 0}, "structure": {"cell": {"a": 6.468, "b": 8.672, "c": 6.531, "beta": 90.12}, "sites": [["Sr", "1a", 0, 0, 0], ["Ca", "1b", 0, 0.5, 0], ["Pb", "2l", 0.5, 0.2557, 0.5], ["Cl", "2m", 0.2512, 0, 0.6387], ["Cl", "2n", 0.2408, 0.5, 0.6553], ["Cl", "4o", 0.2404, 0.2616, 0.1402]], "relaxed_in": "r²SCAN+rVV10", "starting_structure": "a calculated one from the Alexandria database"}, "ground_state": {"method": "r²SCAN+rVV10", "program": "dft", "energy_above_hull_meV_per_atom": 64, "magnetic_order": "none"}, "notes_on_the_results": {"notes": ["Without the coupling, the conduction edge at the zone-boundary point k = (0.5, 0, 0) has three levels within 1.12 eV. With it, the second pair of levels there lies 856 meV higher than the first, and the third 1.42 eV higher. The closest fit to one threefold level has a split-off energy of 735 meV. That doesn't count as a value, since levels so far apart may be unrelated, and fit by chance.", "Without the coupling, the valence edge isn't a threefold level that lies clear of the other bands, so it gets no split-off energy."]}, "run_times": {"this_property": ["r²SCAN single point, 2 runs (12 atoms): 13 s (36 k-points) and 21 s (96 k-points) on 4 vCPUs (Intel Xeon).", "r²SCAN single point with band energies (12 atoms, 36 k-points, bands at 88 k-points): 20 s on 16 vCPUs (Intel Xeon).", "r²SCAN single point with band energies, 2 runs (12 atoms, 36 k-points): 25 s (bands at 17 k-points) and 29 s (bands at 20 k-points) on 4 vCPUs (Intel Xeon).", "r²SCAN+SOC single point with band energies (12 atoms, 36 k-points, with a search for the band edges over many further k-points): 23 s on 16 vCPUs (Intel Xeon).", "Together these used 17 vCPU-minutes."]}}